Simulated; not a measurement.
{"formula": "C6H7BrN2O3Pb", "space_group": "P2_1/c", "property": "electric field gradients and quadrupole couplings", "method": {"name": "r²SCAN+rVV10", "program": "dft", "known_error": "In our tests on 74 crystals, 83 quadrupole couplings of various elements lay typically 10% from the measured ones, and within 25% four times in five, though small ones can be far off."}, "notes": ["The gradients are for atoms at rest. Vzz is the tensor's principal value of largest size. A coupling is the size of eQVzz/h, for the isotope's tabulated quadrupole moment Q (Stone, IAEA, INDC(NDS)-0833, 2021). A site's number counts its element's sites in the structure's order.", "Spin–orbit coupling is left out, which can move the gradients at and beside Pb. In our tests it moved some heavy elements' by next to nothing, and Bi's in Bi₂Se₃ by over half.", "We haven't compared a gradient at Pb with measurement, so the known error doesn't cover it.", "Our tests had no ²H, and no ¹⁴N in a molecule. Where water or a CH₃, NH₃ or NH₄ group turns, a measured coupling is an average, and can be far smaller.", "The remaining notes are on the crystal's structure and ground state.", "The gap in r²SCAN+rVV10 is typically 20 to 30% too narrow, by our tests."], "caution": "Some of these results are doubtful; see the notes after them.", "values": {"sites": {"Pb": {"Vzz_1e21_V_per_m2": 7.64, "asymmetry": 0.98}, "C1": {"Vzz_1e21_V_per_m2": 3.53, "asymmetry": 0.32}, "C2": {"Vzz_1e21_V_per_m2": 2.32, "asymmetry": 0.77}, "C3": {"Vzz_1e21_V_per_m2": 3.57, "asymmetry": 0.68}, "C4": {"Vzz_1e21_V_per_m2": 2.87, "asymmetry": 0.74}, "C5": {"Vzz_1e21_V_per_m2": 3.48, "asymmetry": 0.53}, "C6": {"Vzz_1e21_V_per_m2": 1.01, "asymmetry": 0.46}, "O1": {"Vzz_1e21_V_per_m2": 9.79, "asymmetry": 0.96, "isotope": "17O", "quadrupole_coupling_size_MHz": 6.06, "highest_NQR_line_MHz": 1.61}, "O2": {"Vzz_1e21_V_per_m2": -12.8, "asymmetry": 0.35, "isotope": "17O", "quadrupole_coupling_size_MHz": 7.91, "highest_NQR_line_MHz": 2.32}, "O3": {"Vzz_1e21_V_per_m2": -13.2, "asymmetry": 0.82, "isotope": "17O", "quadrupole_coupling_size_MHz": 8.19, "highest_NQR_line_MHz": 2.23}, "N1": {"Vzz_1e21_V_per_m2": -8.93, "asymmetry": 0.47, "isotope": "14N", "quadrupole_coupling_size_MHz": 4.41, "highest_NQR_line_MHz": 3.82}, "N2": {"Vzz_1e21_V_per_m2": -9.24, "asymmetry": 0.38, "isotope": "14N", "quadrupole_coupling_size_MHz": 4.57, "highest_NQR_line_MHz": 3.85}, "H1": {"Vzz_1e21_V_per_m2": 2.63, "asymmetry": 0.04, "isotope": "2H", "quadrupole_coupling_size_MHz": 0.182, "highest_NQR_line_MHz": 0.138}, "H2": {"Vzz_1e21_V_per_m2": 2.97, "asymmetry": 0.16, "isotope": "2H", "quadrupole_coupling_size_MHz": 0.205, "highest_NQR_line_MHz": 0.162}, "H3": {"Vzz_1e21_V_per_m2": 2.72, "asymmetry": 0.04, "isotope": "2H", "quadrupole_coupling_size_MHz": 0.188, "highest_NQR_line_MHz": 0.143}, "H4": {"Vzz_1e21_V_per_m2": 2.69, "asymmetry": 0.08, "isotope": "2H", "quadrupole_coupling_size_MHz": 0.186, "highest_NQR_line_MHz": 0.143}, "H5": {"Vzz_1e21_V_per_m2": 3.85, "asymmetry": 0.11, "isotope": "2H", "quadrupole_coupling_size_MHz": 0.266, "highest_NQR_line_MHz": 0.207}, "H6": {"Vzz_1e21_V_per_m2": 2.73, "asymmetry": 0.05, "isotope": "2H", "quadrupole_coupling_size_MHz": 0.189, "highest_NQR_line_MHz": 0.144}, "H7": {"Vzz_1e21_V_per_m2": 2.79, "asymmetry": 0.04, "isotope": "2H", "quadrupole_coupling_size_MHz": 0.193, "highest_NQR_line_MHz": 0.146}, "Br": {"Vzz_1e21_V_per_m2": 10.9, "asymmetry": 0.16, "Vzz_axis": "at 88° to the line to its nearest atom, an H", "isotope": "79Br", "quadrupole_coupling_size_MHz": 81.1, "highest_NQR_line_MHz": 40.7}}}, "structure": {"cell": {"a": 7.499, "b": 6.69, "c": 18.807, "beta": 96.97}, "sites": [["Pb", "4e", 0.2022, 0.2328, 0.2174], ["C", "4e", 0.038, 0.0861, 0.8611], ["C", "4e", 0.132, 0.2306, 0.393], ["C", "4e", 0.1467, 0.1944, 0.4662], ["C", "4e", 0.2732, 0.5665, 0.877], ["C", "4e", 0.2844, 0.6065, 0.9505], ["C", "4e", 0.3624, 0.7054, 0.4829], ["O", "4e", 0.0187, 0.0704, 0.7929], ["O", "4e", 0.0185, 0.039, 0.0981], ["O", "4e", 0.2337, 0.5459, 0.1387], ["N", "4e", 0.1979, 0.1002, 0.3492], ["N", "4e", 0.2223, 0.0276, 0.4943], ["H", "4e", 0.0954, 0.1992, 1.0023], ["H", "4e", 0.237, -0.0262, 0.5867], ["H", "4e", 0.2574, 0.6191, 0.5047], ["H", "4e", 0.3263, 0.6711, 0.8406], ["H", "4e", 0.3149, 0.6554, 0.1542], ["H", "4e", 0.4208, 0.6147, 0.4436], ["H", "4e", 0.4647, 0.7384, 0.5279], ["Br", "4e", 0.491, 0.5616, 0.6885]], "relaxed_in": "r²SCAN+rVV10", "starting_structure": "a measured one from the Crystallography Open Database"}, "ground_state": {"method": "r²SCAN+rVV10", "program": "dft", "energy_above_hull_meV_per_atom": 172, "magnetic_order": "none"}, "notes_on_the_results": {"notes": ["By Löwdin's projections, Br's p orbital along the axis of Vzz holds 1.74 electrons, and the two across it 1.89 each on average. These counts move charge from anions to cations, so they compare only between sites with like neighbours, and to about 0.03 electron. In our tests an imbalance of under 0.2 electron followed the gradient poorly.", "Where the asymmetry is near 1, Vzz's sign and axis say little.", "The remaining notes are on the crystal's structure and ground state.", "The crystal's relaxation moved far from the starting structure."]}, "run_times": {"this_property": ["r²SCAN+rVV10 single point with electric field gradients (80 atoms, 50 k-points): 40 s on 16 vCPUs (AMD EPYC).", "r²SCAN+rVV10 single point (80 atoms, 50 k-points): 64 s on 16 vCPUs (AMD EPYC).", "Together these used 28 vCPU-minutes."]}}